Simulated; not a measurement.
{"formula": "BaRuIrO6", "space_group": "P312", "property": "refractive index and optical absorption", "method": {"name": "r²SCAN by independent particles, moved to HSE06's gap, without excitons, local fields, phonons or spin–orbit coupling", "program": "dft", "known_error": "In our test on PbTe, whose gap spin–orbit coupling nearly closes, this method falsely made it a solar cell of 28% efficiency."}, "notes": ["Spin–orbit coupling, which is left out, may change the gap and this spectrum.", "The onsets share the error of HSE06's gap. In our one test on a magnet of a 4d or 5d metal HSE06's gap was about 2 eV wider than the measured one, and in 44 magnetic insulators of 3d metals it missed by 0.7 eV on average.", "The remaining notes are on the crystal's structure and ground state.", "The ground state's two gaps alone don't show whether spin–orbit coupling has inverted the bands.", "With spin–orbit coupling a gap in r²SCAN is usually too narrow, unless the bands are inverted, so it needn't be nearer the real one than the gap without.", "The magnetic orders were compared without spin–orbit coupling, which is strong on Ru and Ir, and can change which is lowest.", "r²SCAN can choose the wrong magnetic order, or give one to a crystal that really has none."], "caution": "Some of these results are doubtful; see the notes after them.", "structure": {"cell": {"a": 5.289, "c": 5.586}, "sites": [["Ba", "1a", 0, 0, 0], ["Ru", "1d", "1/3", "2/3", 0.5], ["Ir", "1f", "2/3", "1/3", 0.5], ["O", "6l", 0.0018, 0.3897, 0.6896]], "relaxed_in": "r²SCAN", "starting_structure": "a calculated one from the Alexandria database"}, "values": {"refractive_index_at_long_wavelengths": 2.75, "electronic_permittivity": 7.54, "refractive_index_at_589_nm": 4.38, "refractive_index_at_589_nm_by_polarisation": {"across c": 4.91, "along c": 3.04}, "birefringence_at_long_wavelengths": 0.753, "birefringence_at_589_nm": 1.87, "abbe_number": null, "onset_of_direct_absorption_at_1_per_μm_eV": 2.01, "onset_above_band_gap_eV": 0.24, "onset_of_direct_absorption_at_10_per_μm_eV": 2.11, "direct_absorption_at_589_nm_per_μm": 9.4, "efficiency_of_an_ideal_solar_cell_0.5_μm_thick_by_direct_absorption_percent": 21.1}, "ground_state": {"method": "r²SCAN", "program": "dft", "energy_above_hull_meV_per_atom": 14, "magnetic_order": "antiferromagnetic"}, "notes_on_the_results": {"notes": ["Spin–orbit coupling takes much of r²SCAN's gap, so this spectrum, which lacks it, may be far from the real one.", "Every transition is moved up by 1.28 eV, which makes the least direct gap 1.87 eV, as in HSE06. The band gap in HSE06 is 1.77 eV, and without phonons nothing is absorbed between the two.", "The transition across r²SCAN's least direct gap is forbidden or nearly so: its Kane energy 2|p|²/m is under 0.01 eV. The first transition at that point whose mean Kane energy is 1 eV or more lies 0.51 eV higher.", "The polarisations' onsets lie close together: their spread, from where one reaches 1 per μm to where all do, is 0.01 eV.", "Up to 9 eV, the mean ε₂, smoothed, has peaks of 18 at 2.6 eV, 4.2 at 5.0 eV and 7.9 at 8.3 eV.", "Light of 589 nm lies above the direct gap, so the index there is the real part of a complex one, which we haven't tested and which can change fast with the wavelength. The mean index rises by 0.1698 from 656 to 486 nm, for an Abbe number of 20.1, which doesn't count, since the crystal absorbs at or near those wavelengths.", "Sunlight (AM1.5G) offers 20.4 mA/cm² above the band gap of 1.77 eV, of which a film 500 nm thick on a mirror, with no reflection at its front, absorbs 15.6 by direct transitions. With only the radiative loss of a perfect absorber with that gap, a film's efficiency would be 21.1%. That is as uncertain as the absorption near the edge.", "The shift exceeds the gap that it corrects, so the strength of the absorption near the edge is uncertain. Where that absorption is strong, the index is uncertain too, even at long wavelengths. In a magnet one shift for all transitions is crude, and those within an ion's own shell, which colour many such crystals, are missing. If p, d or f levels of Ir form a band edge, spin–orbit coupling mixes them, which can brighten a weak or forbidden transition, though not one that parity forbids.", "HSE06 can hold up moments and open a false gap in a compound of a 4d or 5d metal that is really a metal, as many ruthenates and molybdates are.", "The remaining notes are on the crystal's structure and ground state.", "Without a U, the gap in r²SCAN of a compound with moments on an open d shell can be several times too narrow."]}, "run_times": {"this_property": ["HSE06 single point with band energies (18 atoms, 32 k-points, bands at 2 k-points, spin-polarised): 53 s on 16 vCPUs (AMD EPYC).", "r²SCAN single point with independent-particle optics, 2 runs (18 atoms, 196 k-points, spin-polarised): 29 s (1 k-point for the optics, 54 empty bands) and 13 min (87 empty bands) on 16 vCPUs (AMD EPYC).", "Together these used 3.7 vCPU-hours."]}}